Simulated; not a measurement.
{"formula": "Li4Ta3NbO12", "space_group": "R3", "property": "thermal expansion", "method": {"name": "the quasi-harmonic approximation to first order (Grüneisen's relation), by finite displacements in r²SCAN", "program": "The DFT code for the forces and stresses, with our own scripts for the phonons and their sums", "known_error": "In our test of r²SCAN on 31 insulators without moments, mostly simple and all bonded in three dimensions, the mean coefficient near 300 K was typically 9% from the measured one, and nine in ten were within 20%, while the seven whose axes were compared, all uniaxial, were typically 1 × 10⁻⁶/K off along an axis and 4 at worst, which a crystal that expands more may exceed."}, "notes": ["The phonons are frozen waves at one special wavevector, in a supercell of 40 atoms, with the crystal pulled and pushed by up to 0.8%.", "The modes and the stiffness are kept as at 0 K, so above 300 K a real crystal's coefficient usually rises further than these do.", "The full quasi-harmonic approximation, which lets the crystal soften as it swells, tends to overshoot in insulators. Here the full approximation takes each frequency as a straight line in the strain. In our test on seven cubic crystals, a fifth to a third of its rise over the first-order value came from that simplification.", "The listed modes are at the volume of 0 K, and their Grüneisen parameters are for pressure from all sides. A single mode's is less sure than a group's, above all at a low frequency.", "Left out are defects, melting and other changes of phase, and any anharmonicity beyond the modes' shift with strain.", "A mean coefficient is over the directions, and at one temperature unless a range is named. The bulk moduli are Reuss's bound. Those at 0 and 300 K are the static lattice's at those temperatures' volumes, so they have only the softening that comes from swelling. The modes are grouped by frequency, and their Grüneisen parameters are weighted by heat capacity. Those, the thermal pressures and any compliances are at the volume of 0 K with zero-point motion, and the mean coefficient is the thermal pressure over three times the modulus there.", "Wavevectors q are in the reciprocal axes of the conventional cell.", "The values leave out spin–orbit coupling.", "The remaining notes are on the crystal's structure and ground state.", "In a wide-gap oxide of Ti, V, Nb, Ta, Mo or W, the gap in r²SCAN is typically 0 to 15% below the measured edge of absorption, by our tests."], "caution": "Some of these results are doubtful; see the notes after them.", "structure": {"cell": {"a": 5.136, "c": 27.638}, "sites": [["Li", "3a", 0, 0, 0], ["Li", "3a", 0, 0, 0.2489], ["Li", "3a", 0, 0, 0.4987], ["Li", "3a", 0, 0, 0.7482], ["Ta", "3a", 0, 0, 0.1405], ["Ta", "3a", 0, 0, 0.3905], ["Ta", "3a", 0, 0, 0.8904], ["Nb", "3a", 0, 0, 0.6402], ["O", "9b", 0.0459, 0.7025, 0.3567], ["O", "9b", 0.0469, 0.3439, 0.1067], ["O", "9b", 0.0469, 0.3436, 0.6066], ["O", "9b", 0.0471, 0.703, 0.8567]], "relaxed_in": "r²SCAN", "starting_structure": "an ordered model of a disordered alloy, made by putting other elements into a structure from the Materials Project or the Crystallography Open Database and relaxing it with the learned potential PET-OMat"}, "values": {"mean_linear_expansion_at_300_K_1e-6_per_K": 11.6, "expansion_by_axis_at_300_K_1e-6_per_K": {"a": 15.8, "b": 15.8, "c": 3.2}, "thermal_pressure_by_axis_at_300_K_MPa_per_K": {"a": 4.6, "b": 4.6, "c": 3.2}, "compliances_at_0_K_per_TPa": {"S11 + S12": 4.32, "S13": -1.23, "S33": 4.47}, "mean_linear_expansion_by_temperature_1e-6_per_K": {"100 K": null, "200 K": 9.1, "300 K": 11.6, "400 K": 12.7, "500 K": 13.3, "700 K": 13.9, "1000 K": 14.2, "1300 K": null}, "mean_linear_expansion_from_300_to_1000_K_1e-6_per_K": 13.6, "fully_quasi_harmonic_expansion_at_300_K_1e-6_per_K": 12.3, "mean_gruneisen_parameter_at_300_K": 1.43, "mean_frequency_by_third_of_the_modes_cm-1": {"lowest": 176, "middle": 337, "highest": 595}, "gruneisen_parameter_by_third_of_the_modes": {"lowest": 1.1, "middle": 2.1, "highest": 0.9}, "part_of_mean_expansion_by_third_of_the_modes_1e-6_per_K": {"lowest": 3.8, "middle": 6.1, "highest": 1.7}, "thermal_pressure_at_300_K_MPa_per_K": 4.2, "zero_point_swelling_percent_of_volume": 1.06, "volume_at_300_K_Å3_per_atom": 10.69, "density_at_300_K_g_per_cm3": 6.64, "static_bulk_modulus_GPa": 129, "bulk_modulus_at_0_K_GPa": 122, "bulk_modulus_at_300_K_GPa": 119, "heat_capacity_at_constant_pressure_at_300_K_J_per_K_mol_atoms": 19.3, "specific_heat_at_300_K_J_per_g_K": 0.451, "calculated_wavevectors": [{"at": "q = (1/2, 0, 1/2)", "modes_as_cm-1_and_gruneisen_parameter": [[94, 0.9], [96, 0.4], [98, 0.5], [105, 0.3], [113, 0.5], [116, 0.3], [142, 0.9], [154, 0.9], [160, 0.5], [167, 0.8], [177, 0.46], [185, 0.95], [218, 1.81], [221, 1.71], [234, 1.34], [239, 1.31], [245, 2.5], [248, 2.17], [250, 2.0], [252, 2.71], [275, 1.03], [279, 1.24], [280, 1.4], [284, 1.08], [312, 2.25], [313, 3.2], [315, 2.41], [319, 3.25], [337, 2.28], [338, 2.54], [339, 2.93], [345, 2.53], [360, 2.52], [362, 2.3], [368, 2.58], [370, 2.43], [378, 1.71], [382, 2.04], [390, 1.69], [393, 1.59], [400, 1.42], [408, 1.05], [413, 1.05], [420, 1.14], [456, 0.96], [462, 0.95], [466, 1.14], [475, 1.14], [577, 0.9], [584, 0.66], [589, 0.85], [597, 0.68], [612, 0.53], [619, 0.52], [662, 0.66], [670, 0.7], [856, 0.5], [868, 0.5], [874, 0.47], [884, 0.47]]}]}, "ground_state": {"method": "r²SCAN", "program": "dft", "energy_above_hull_meV_per_atom": 1, "magnetic_order": "none"}, "notes_on_the_results": {"notes": ["As a check, another set that samples the zone more coarsely (one special wavevector, in a supercell of 40 atoms) gives a mean coefficient of 12.7 × 10⁻⁶/K and a mean Grüneisen parameter of 1.57. Along an axis the two sets' coefficients differ by up to 1.8 × 10⁻⁶/K. Both sets were chosen by the learned potentials PET-OMAD and PET-MAD, which give 12.2 and 12.9 × 10⁻⁶/K for the mean coefficient, on structures that the potentials relaxed and DFT didn't.", "By 1300 K its length along an axis has changed by over 1.7%, beyond which this first-order theory isn't trusted. At face value, and if the crystal stays solid, its mean coefficient is 14.4 × 10⁻⁶/K at 1300 K, which isn't counted as a result.", "At 100 K these wavevectors give a mean coefficient of 3.6 × 10⁻⁶/K, which may be far off and isn't counted as a result, since they stand poorly for the lowest modes.", "In the coarser set of wavevectors, the Grüneisen parameters of the groups of modes differ by up to 0.34, and their mean frequencies by up to 5%.", "No mode at these wavevectors has a negative Grüneisen parameter.", "In DFT the crystal has no imaginary mode at the wavevectors that were calculated for these numbers, near the volume that zero-point motion gives it. It is stable throughout the zone in the learned potentials PET-OMAD, PET-MAD and PET-OMat, on structures that the potentials relaxed and DFT didn't.", "A separate calculation of its harmonic spectrum, by frozen waves, found no imaginary mode at its own wavevectors."]}, "run_times": {"this_property": ["The learned potential PET-OMAD, relaxation, and quasi-harmonic phonons in supercells (20-atom unit cell): 2.5 min on 4 vCPUs (Intel Xeon).", "The learned potential PET-MAD, relaxation, and quasi-harmonic phonons in supercells (20-atom unit cell): 3.5 min on 4 vCPUs (AMD EPYC).", "The learned potential PET-OMat, relaxation, and quasi-harmonic phonons in supercells (20-atom unit cell): 2.2 min on 4 vCPUs (Intel Xeon).", "r²SCAN single point, 48 runs (20 atoms, 108 k-points): 14 to 23 s each on 4 vCPUs (AMD EPYC), summing to 14 min.", "r²SCAN single point, 320 runs (40 atoms): from 8 s (24 k-points) to 26 s (30 k-points) on 16 vCPUs, summing to 77 min.", "Together these used 22 vCPU-hours."]}}